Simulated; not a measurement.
{"formula": "Sr2IrSi", "space_group": "Amm2", "property": "relaxed structure and formation energy", "method": {"name": "r²SCAN", "program": "our DFT code", "known_error": "On alloys and other crystals with few anions or none in our tests, it missed measured formation enthalpies by 0.05 eV per atom and volumes by 1.5% on average. Its competing phases and elements may have used any of our builds. Put on one zero, their energies agreed within 0.13 meV per atom in nine of ten, but about one magnetic run in fifty ended in another state."}, "notes": ["A learned potential took the relaxation's first steps, and DFT finished it. No distortion of lower symmetry was looked for, except any that an order of spins or orbitals brings, so the crystal may be unstable against one.", "The values with spin–orbit coupling rest on a further run, with no atom moved. All the others leave it out. In our tests on six compounds, our DFT code and VASP differed by 0.01 eV per atom on average in the coupling's effect on the formation energy.", "The hull is built from a list of measured and predicted phases of these elements, in the same method. Most of those were relaxed by a learned potential and then loosely by DFT, which in a few left the potential's cell as it was.", "In our tests the cohesive energies of 22 transition metals missed by 0.4 eV per atom on average, and a compound carries its elements' errors in proportion.", "The states at the Fermi level are averaged over about 0.1 eV.", "A label such as Sr1 counts that element's sites, in the structure's order.", "The formation energy is relative to fcc Sr (ferromagnetic in r²SCAN, unlike the real metal; the moments lower that metal by about 8 meV per Sr atom), fcc Ir and diamond Si."], "caution": "Some of these results are doubtful; see the notes after them.", "values": {"formation_energy_eV_per_atom": -0.562, "energy_above_hull_meV_per_atom": 57, "cohesive_energy_eV_per_atom": 4.41, "band_gap_eV": 0.0, "states_at_fermi_level_per_eV_per_atom": 0.44, "unenhanced_sommerfeld_coefficient_mJ_per_K2_per_mol_of_atoms": 1.03, "density_g_per_cm3": 5.93, "volume_Å3_per_atom": 27.68, "magnetic_order": "none", "formation_energy_with_spin_orbit_eV_per_atom": -0.549, "band_gap_with_spin_orbit_eV": 0.0, "states_at_fermi_level_with_spin_orbit_per_eV_per_atom": 0.46, "dimensions_of_bonding": 3, "is_polar": true, "nearest_neighbours_Å": {"Ir–Si": 2.32, "Sr–Si": 3.17, "Sr–Ir": 3.18}, "neighbours": {"Sr1": "3 Ir (2 at 3.18 and 1 at 3.35 Å), 4 Si at 3.39 Å and 6 Sr (2 at 3.79 and 4 at 3.93 Å)", "Sr2": "3 Si (2 at 3.17 and 1 at 3.37 Å), 4 Ir at 3.39 Å and 6 Sr (2 at 3.79 and 4 at 3.93 Å)", "Ir": "2 Si at 2.32 Å (131° apart) and 7 Sr (2 at 3.18, 1 at 3.35 and 4 at 3.39 Å)", "Si": "2 Ir at 2.32 Å (131° apart) and 7 Sr (2 at 3.17, 1 at 3.37 and 4 at 3.39 Å)"}, "lowest_mixture_of_other_formulas": [{"formula": "SrIrSi", "space_group": "P4/nmm", "share_of_atoms": 0.643, "formation_energy_eV_per_atom": -0.824, "structure_is_from": "OQMD"}, {"formula": "Sr6Ir", "space_group": "Pnma", "share_of_atoms": 0.25, "formation_energy_eV_per_atom": -0.158, "structure_is_from": "Alexandria"}, {"formula": "Sr2Si", "space_group": "Pnma", "share_of_atoms": 0.107, "formation_energy_eV_per_atom": -0.463, "structure_is_from": "the Materials Project"}], "energy_above_that_mixture_meV_per_atom": 57}, "structure": {"cell": {"a": 4.226, "b": 4.835, "c": 10.839}, "sites": [["Sr", "2a", 0, 0, 0], ["Sr", "2b", 0.5, 0, 0.2903], ["Ir", "2a", 0, 0, 0.6906], ["Si", "2b", 0.5, 0, 0.6011]], "relaxed_in": "r²SCAN", "before_relaxation": {"source": "a calculated one from the Open Quantum Materials Database", "space_group": "Amm2", "cell": {"a": 4.259, "b": 4.815, "c": 10.908}, "sites": [["Sr", "2a", 0, 0, 0], ["Sr", "2b", 0.5, 0, 0.2904], ["Ir", "2a", 0, 0, 0.6905], ["Si", "2b", 0.5, 0, 0.6]]}}, "notes_on_the_results": {"notes": ["Another structure of this formula, one from Alexandria in space group R3m, lies 52 meV per atom below the crystal. That structure has a formation energy of −0.614 eV per atom and 31.4 Å³ per atom, and is listed with 4 atoms in its primitive cell. On its own mesh of k-points, that structure's gap is zero in r²SCAN.", "No lower state came from starting with parallel or opposed spins."]}, "run_times": {"relaxation_and_ground_state": ["The learned potential PET-MAD, first guess at the structure, which DFT may not use (4 atoms): 13 s on 4 vCPUs (AMD EPYC).", "Our DFT code, r²SCAN single point, 8 runs: from 10 s (4 atoms, 336 k-points, light settings) to 22 s (4 atoms, 336 k-points, spin-polarised, light settings) on 4 vCPUs (Intel Xeon), summing to 2.2 min.", "Our DFT code, r²SCAN single point, 2 runs (8 atoms, spin-polarised, light settings): 8 s (192 k-points) and 9 s (168 k-points) on 16 vCPUs (Intel Xeon).", "Our DFT code, r²SCAN relaxation (4 atoms, 336 k-points, 5 steps): 19 s on 4 vCPUs (Intel Xeon).", "Our DFT code, r²SCAN relaxation (4 atoms, 1,920 k-points, 5 steps): 21 s on 16 vCPUs (Intel Xeon).", "Our DFT code, r²SCAN single point with band energies (4 atoms, 420 k-points, bands at 316 k-points): 28 s on 4 vCPUs (Intel Xeon).", "Our DFT code, r²SCAN single point with density of states (4 atoms, 1,296 k-points): 42 s on 4 vCPUs (Intel Xeon).", "Our DFT code, r²SCAN+SOC single point with density of states (4 atoms, 1,296 k-points): 32 s on 16 vCPUs (Intel Xeon).", "Together these used 34 vCPU-minutes."]}}